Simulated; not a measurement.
{"formula": "LaBiMn2O6", "space_group": "Pmc2_1", "property": "magnetic ordering temperature, exchange couplings and magnons", "method": {"name": "r²SCAN+U (U = 1.7 eV on Mn) fit to collinear orders' energies, with a classical Monte Carlo", "program": "The DFT code and UppASD 6.0.2", "known_error": "On oxides and fluorides with a U it was mostly too low, and came within a quarter of the measured ordering temperature for 7 of 9 in our first test but only 1 of 11 in a second, where it gave 0.1 to 2 times the measured one, and it was far too high for a ferromagnetic iodide."}, "notes": ["The couplings are from the energies of collinear orders, with the relaxed crystal held. 24 runs were made, in cells of up to 40 atoms. The k-meshes have 36 to 72 points.", "The Curie–Weiss temperature is much rougher than an ordering temperature, and can have the wrong sign where couplings compete.", "A coupling's neighbours are the number of such pairs that an atom of its first site has, on average.", "With the same couplings, quantum spins S would have mean-field and Curie–Weiss temperatures (S + 1)/S times as large as these classical ones.", "With a U the couplings and magnons may still be too strong. Classical spins order too low, which can hide that in the temperature.", "The values leave out spin–orbit coupling.", "The remaining notes are on the crystal's structure and ground state.", "In our tests on oxides, the gap in r²SCAN with a U missed measured ones by 0.5 eV on average, and was about as often too wide as too narrow.", "r²SCAN+U can choose the wrong magnetic order, or give one to a crystal that really has none."], "caution": "Some of these results are doubtful; see the notes after them.", "structure": {"cell": {"a": 7.655, "b": 5.497, "c": 5.834}, "sites": [["La", "2a", 0, 0.2396, 0], ["Bi", "2b", 0.5, 0.2589, 0.1255], ["Mn", "4c", 0.2519, 0.249, 0.5573], ["O", "2a", 0, 0.3286, 0.5736], ["O", "2b", 0.5, 0.1553, 0.5265], ["O", "4c", 0.2095, 0.0315, 0.2444], ["O", "4c", 0.2937, 0.4675, 0.8707]], "relaxed_in": "r²SCAN+U (U = 1.7 eV on Mn)", "starting_structure": "a calculated one from the Alexandria database"}, "values": {"curie_temperature_K": 194, "mean_field_temperature_K": 322, "curie_weiss_temperature_K": 322, "model_keeps_the_order": true, "magnon_bandwidth_meV": 90, "mean_spins_with_what_they_induce_μB": {"Mn": 4.0}, "chief_couplings": [{"pair": "Mn–Mn", "distance_Å": 3.8, "neighbours": 1, "J_meV": 8.3}, {"pair": "Mn–Mn", "distance_Å": 3.86, "neighbours": 1, "J_meV": 5.4}, {"pair": "Mn–Mn", "distance_Å": 4.0, "neighbours": 2, "J_meV": 19.1}, {"pair": "Mn–Mn", "distance_Å": 4.02, "neighbours": 2, "J_meV": 18.9}, {"pair": "Mn–Mn", "distance_Å": 5.5, "neighbours": 2, "J_meV": -1.6}, {"pair": "Mn–Mn", "distance_Å": 7.66, "neighbours": 2, "J_meV": -1.7}]}, "measured": ["Measured on La0.5Bi0.5MnO3 (alloy, perovskite): Curie temperature 80 K (glassy ferromagnet, short-range order, magnetization)."], "ground_state": {"method": "r²SCAN+U", "program": "dft", "energy_above_hull_meV_per_atom": 21, "magnetic_order": "ferromagnetic"}, "notes_on_the_results": {"notes": ["They are fitted to E = −Σ J e·e over pairs of unit vectors, so a positive J favours parallel spins. There are 15 couplings, out to 7.7 Å, which take in those of longer bonds. Of the couplings, 9 are too small to tell from none, and taken as none. The fit misses the energies by 1.8 meV per spin, where those energies span 93 meV per spin. With only 7 of the couplings it misses by 2.1, so the others may be standing in for something else, and the results are rough.", "All of one atom's couplings add up to: Mn +83.1 meV.", "This order isn't quite stable in the model, but cooling it in UppASD finds nothing that is lower by a thousandth of its energy.", "In one direction its order has next to no stiffness, since its layers or chains are hardly coupled or since couplings cancel, and a lone layer or chain of such spins never quite orders. So the Monte Carlo's figure is only an estimate: the temperature at which the order spreads across the finite sample that was simulated, or across one of its layers. Whether and where the real crystal orders would depend on its anisotropy and on quantum fluctuations, which are left out.", "The magnons are from linear spin-wave theory without anisotropy, and some spins twist almost freely, at least in one direction, so no stiffness is given for the long waves.", "The remaining notes are on the crystal's structure and ground state.", "The gap depends on the magnetic order: on the k-points of the final runs in r²SCAN+U, an order with opposed spins at +9.6 meV per Mn has a gap about 1.1 eV wider than the given order's."]}, "run_times": {"this_property": ["r²SCAN+U single point, 23 runs (spin-polarised): from 17 s to 39 s (both of those: 40 atoms, 36 k-points) on 16 vCPUs (AMD EPYC), summing to 9.4 min.", "r²SCAN+U single point (20 atoms, 72 k-points, spin-polarised): 34 s on 4 vCPUs (AMD EPYC).", "UppASD, classical Heisenberg Monte Carlo temperature scan with the model's ground state and spin waves (4 spins and 20 couplings per cell, supercells of some thousands of spins): 43 s on 16 vCPUs (AMD EPYC).", "Together these used 2.7 vCPU-hours."]}}